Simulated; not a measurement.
{"formula": "Rb2Mg(SO4)2·6H2O", "space_group": "P2_1/c", "property": "refractive index and optical absorption", "method": {"name": "r²SCAN by independent particles, moved to HSE06's gap, without excitons, local fields, phonons or spin–orbit coupling", "program": "dft", "known_error": "In our tests on 54 crystals with direct gaps over 1.2 eV, it missed the refractive index measured below the gap by 3% on average, while Abbe numbers were about a quarter too high, and absorption near the edge was often only half the measured."}, "notes": ["The onsets share the error of HSE06's gap. In our tests on 19 crystals other than halides to which it gave over 6 eV, HSE06 missed the measured gap, mostly an edge of absorption, by 0.65 eV on average, and was usually too narrow.", "The remaining notes are on the crystal's structure and ground state.", "The gap in r²SCAN is typically 20 to 30% too narrow, by our tests."], "structure": {"cell": {"a": 6.224, "b": 12.393, "c": 9.177, "beta": 105.71}, "sites": [["Rb", "4e", 0.343, 0.1514, 0.6292], ["Mg", "2a", 0, 0, 0], ["H", "4e", 0.013, 0.6869, 0.6485], ["H", "4e", 0.0754, 0.5976, 0.7728], ["H", "4e", 0.0871, 0.127, 0.2428], ["H", "4e", 0.3193, 0.0932, 0.2157], ["H", "4e", 0.3269, 0.6428, 0.5256], ["H", "4e", 0.3416, 0.5602, 0.401], ["S", "4e", 0.2726, 0.6383, 0.0973], ["O", "4e", 0.017, 0.1115, 0.8308], ["O", "4e", 0.0601, 0.6764, 0.1247], ["O", "4e", 0.1626, 0.1104, 0.1649], ["O", "4e", 0.2268, 0.5747, 0.9562], ["O", "4e", 0.2955, 0.5673, 0.4944], ["O", "4e", 0.3944, 0.5686, 0.2252], ["O", "4e", 0.4163, 0.7323, 0.0885]], "relaxed_in": "r²SCAN", "starting_structure": "a measured one from the Crystallography Open Database"}, "values": {"refractive_index_at_long_wavelengths": 1.49, "electronic_permittivity": 2.22, "refractive_index_at_589_nm": 1.5, "refractive_index_at_589_nm_by_polarisation": {"nearly perpendicular to the bc plane": 1.49, "along b": 1.5, "at 5° from c": 1.5}, "birefringence_at_long_wavelengths": 0.01, "birefringence_at_589_nm": 0.011, "abbe_number": 86, "onset_of_direct_absorption_at_1_per_μm_eV": 8.06, "onset_above_band_gap_eV": 1.01, "onset_of_direct_absorption_at_10_per_μm_eV": 9.12, "direct_absorption_at_589_nm_per_μm": 0, "efficiency_of_an_ideal_solar_cell_0.5_μm_thick_by_direct_absorption_percent": 0.0}, "measured": ["Measured: refractive index 1.4667 (single crystal, at 656 nm, middle principal value).", "Measured: refractive index 1.4779 (monoclinic Tutton's salt, single crystal, at 589 nm, greatest principal value).", "Measured: refractive index 1.467 (monoclinic, least principal value).", "Measured: refractive index 1.4648 (single crystal, at 656 nm, least principal value)."], "ground_state": {"method": "r²SCAN", "program": "dft", "energy_above_hull_meV_per_atom": 0, "magnetic_order": "none"}, "notes_on_the_results": {"notes": ["Every transition is moved up by 1.19 eV, which makes the least direct gap 7.05 eV, as in HSE06. That is also its band gap.", "The transition across r²SCAN's least direct gap, at Γ, is forbidden or nearly so: its Kane energy 2|p|²/m is under 0.01 eV. The first transition at that point whose mean Kane energy is 1 eV or more lies 1.67 eV higher.", "Direct absorption that is under 1 per μm, but can still matter in a thick piece, begins at the least direct gap of 7.05 eV.", "Some polarisation reaches 1 per μm at 7.97 eV, and at 8.47 eV all of them do, a spread of 0.50 eV. The first polarisation lies at 42° from a and the last at 28° from c, 88° apart.", "Up to 14 eV, the mean ε₂, smoothed by 0.1 eV, has a peak of 2.0 at 11.7 eV."]}, "run_times": {"this_property": ["HSE06 single point with band energies (62 atoms, 12 k-points, bands at 6 k-points): 31 s on 32 vCPUs (AMD EPYC).", "r²SCAN single point with independent-particle optics (62 atoms, 36 k-points, 18-point k-mesh for the optics, 305 bands, k·p interpolation between the k-points): 74 s on 16 vCPUs (AMD EPYC).", "r²SCAN single point with independent-particle optics (62 atoms, 36 k-points, 1 k-point for the optics, 113 empty bands): 40 s on 16 vCPUs (AMD EPYC).", "Together these used 47 vCPU-minutes."]}}